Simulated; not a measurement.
{"formula": "Ca2RhCuIn", "space_group": "Imm2", "property": "surface energy and work function", "of": {"face": "(0 1 1)", "terminations": ["Cu, with Ca at 0.14 Å beneath it as cut", "In, with Rh at 1.30 Å beneath it as cut"]}, "method": {"name": "r²SCAN on a slab", "program": "dft", "known_error": "In our r²SCAN tests, work functions were 0.2 eV too low on average and up to 0.7 (37 faces of 16 crystals), and five elements' mean surface energies within 21% of measurement; compounds' are untested."}, "notes": ["The surface stress is rough: in our test on one face of a metal, it went from 0.8 to 1.9 N/m with the mesh and the thickness.", "The cut breaks 17.3 Ca–In (3.38 to 3.45 Å), 8.7 Ca–Ca (3.69 Å), 8.7 Cu–In (2.69 Å), 4.3 Ca–Cu (3.07 Å), 4.3 Ca–Rh (3.10 Å) and 4.3 Rh–Cu (3.11 Å) bonds per nm², for the two new faces together.", "The slab's two sides differ, so its energy and stress are their means, and any pair of numbers is in the order of the terminations.", "The slab is bare and stoichiometric. A learned potential (PET-OMat) chose its cut and starting positions, from which r²SCAN relaxed it, with its middle held. A reconstruction may have been missed, and no other thickness was tried."], "structure": {"cell": {"a": 4.376, "b": 8.879, "c": 5.675}, "sites": [["Ca", "4d", 0, 0.3, 0], ["Rh", "2a", 0, 0, 0.2782], ["Cu", "2a", 0, 0, 0.7299], ["In", "2b", 0, 0.5, 0.5069]], "relaxed_in": "r²SCAN", "starting_structure": "a calculated one from the Open Quantum Materials Database", "slab": {"atoms": 15, "thickness_A": 14.3, "surface_cell": {"a": 4.38, "b": 5.71, "gamma": 67.4}}}, "values": {"mean_surface_energy_J_per_m2": 0.9, "work_function_eV": [3.05, 3.75], "mean_tensile_surface_stress_averaged_over_directions_N_per_m": 0.7, "outer_atoms_move_out_from_slab_middle_A": [{"Cu": -0.19}, {"In": -0.09}]}, "ground_state": {"method": "r²SCAN", "program": "dft", "energy_above_hull_meV_per_atom": 16, "magnetic_order": "none"}, "notes_on_the_results": {"notes": ["Another cut of this face gives 0.95 J/m², as the mean of its two sides."]}, "run_times": {"this_property": ["The learned potential PET-OMat, first guess at the structure, which DFT may not use (5 atoms): 7 s on 4 vCPUs (Intel Xeon).", "The learned potential PET-OMat, screening and relaxations of candidate slabs, 3 runs (at most 112 atoms): from 27 s (1 face) to 1.9 min (13 faces) on 16 vCPUs (Intel Xeon), summing to 3.0 min.", "r²SCAN relaxation in a fixed cell, 5 runs (cell with vacuum): from 53 s (40 atoms, 28 k-points, 4 steps) to 1.9 min (15 atoms, 81 k-points, 5 steps) on 16 vCPUs, summing to 5.6 min.", "r²SCAN single point, 7 runs: from 26 s (20 atoms, 130 k-points, cell with vacuum) to 95 s (40 atoms, 60 k-points, cell with vacuum) on 16 vCPUs, summing to 6.7 min.", "r²SCAN single point, 2 runs (5 atoms): 62 s (1,700 k-points) and 2.8 min (1,950 k-points) on 4 vCPUs (Intel Xeon).", "Together these used 4.3 vCPU-hours.", "These runs were for 5 cuts of its faces together."]}}